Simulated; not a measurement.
{"formula": "Pt3Si", "space_group": "Pnma", "property": "a calculation that gave no result", "of": {"calculation": "a search for hops corrected by DFT", "settings": {"ion": "Pt", "by": "interstitial", "directions": 1}}, "method": {"name": "a search for hops corrected by DFT, for the crystal as relaxed in r²SCAN", "program": "UPET 0.3.1, and the DFT code"}, "structure": {"cell": {"a": 5.656, "b": 7.574, "c": 5.54}, "sites": [["Pt", "4c", 0.0043, 0.25, 0.0796], ["Pt", "8d", 0.1807, 0.0482, 0.6867], ["Si", "4c", 0.4127, 0.25, -0.0023]], "relaxed_in": "r²SCAN", "starting_structure": "a calculated one from the Materials Project"}, "ground_state": {"method": "r²SCAN", "program": "dft", "energy_above_hull_meV_per_atom": 72, "magnetic_order": "none"}, "notes_on_the_results": {"notes": ["No barrier is given for interstitial Pt, since DFT didn't settle the saddle in 10 steps from the learned potential's structure. The search ran in the learned potential PET-OMat, in a supercell of 64 atoms that repeats every 11.0 Å, with the crystal's lattice held. The interstitial is neutral, since the crystal is a metal. As the potential relaxes it in this supercell, without DFT, the interstitial can rest in several forms. Form A is spread out, with 3 Pt atoms off their sites in place of 2, whose sites span 4.38 Å. Form B, which is as low, is at (0.17, 0.75, 0.45), with 1 Si at 2.23 Å and 8 Pt at 2.56 to 2.87 Å (1 atom of Si has moved 1.7 Å). Form C, which is 0.05 eV higher, is a pair of Pt atoms 2.54 Å apart that share one Pt2 site. Form D, which is 0.05 eV higher, is at (0.12, 0.25, 0.41), with 1 Si at 2.24 Å and 8 Pt at 2.60 to 2.81 Å. In r²SCAN, form B is the lowest, and form C is 0.15 eV higher, form A is 0.16 eV higher and form D is 0.23 eV higher. Energies are counted from the interstitial's lowest form, and the potential's values, in the same supercell, are in brackets. Those values, all of the potential's other figures below and the lengths of the hops come from structures that the potential relaxed and DFT didn't. The interstitial's hop calculated in r²SCAN is one from form C to form C, in which 3 atoms move together, by 1.32, 1.25 and 1.04 Å, with its saddle at 0.65 eV (0.13). DFT's steps broke off before they had settled the saddle at 0.65 eV, so that energy is only the last step's, and is no result. The potential's own energies, on structures that it relaxed and DFT didn't, give 0.13 eV in this supercell. Taken as they stand, DFT's give a path along c at 0.65 eV. That figure comes from a run that broke down, so it is no result. Within one search, any second potential only recalculates the energies, with no atom moved, and its figures aren't given here."]}, "run_times": {"this_calculation": ["The learned potential PET-MAD, relaxations and nudged elastic bands for an interstitial's hops, then single points of the smaller cell in PET-OMat (65 atoms, at least 16 paths, minima and saddles relaxed again with 257 atoms): 39 min on 16 vCPUs (Intel Xeon).", "The learned potential PET-OMat, relaxations and nudged elastic bands for an interstitial's hops, then single points of the smaller cell in PET-MAD (65 atoms, at least 20 paths, minima and saddles relaxed again with 257 atoms): 66 min on 16 vCPUs (AMD EPYC).", "The learned potential PET-OMat, finite-difference Hessian to precondition DFT's steps, 5 runs (65 atoms): 28 to 54 s each on 4 vCPUs, summing to 3.9 min.", "r²SCAN single point, 23 runs (65 atoms, 72 k-points): 88 s to 3.0 min each on 16 vCPUs (AMD EPYC), summing to 54 min.", "Together these used 43 vCPU-hours."]}}